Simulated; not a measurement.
{"formula": "SrLa2Se4", "space_group": "Cmcm", "property": "refractive index and optical absorption", "method": {"name": "r²SCAN+rVV10 by independent particles, moved to HSE06's gap, without excitons, local fields, phonons or spin–orbit coupling", "program": "dft", "known_error": "In our tests on 54 crystals with direct gaps over 1.2 eV, it missed the refractive index measured below the gap by 3% on average, while Abbe numbers were about a quarter too high, and absorption near the edge was often only half the measured."}, "notes": ["r²SCAN+rVV10 misplaces the f levels of La, so the transitions from or to them are unreliable.", "The onsets share the error of HSE06's gap. In our tests on 150 semiconductors to which it gave 1 to 4 eV, HSE06 missed the measured gap by 0.3 eV on average, and was up to about 1 eV too narrow in ionic ones.", "Coordinates of k are in the reciprocal axes of the conventional cell.", "The remaining notes are on the crystal's structure and ground state.", "The gap in r²SCAN+rVV10 is typically 20 to 30% too narrow, by our tests."], "caution": "Some of these results are doubtful; see the notes after them.", "structure": {"cell": {"a": 4.286, "b": 14.215, "c": 14.335}, "sites": [["Sr", "4c", 0, 0.1145, 0.25], ["La", "8f", 0, 0.3663, 0.0714], ["Se", "4a", 0, 0, 0], ["Se", "4c", 0, 0.463, 0.25], ["Se", "8f", 0, 0.2723, 0.6192]], "relaxed_in": "r²SCAN+rVV10", "starting_structure": "a calculated one from the Alexandria database"}, "values": {"refractive_index_at_long_wavelengths": 2.44, "electronic_permittivity": 5.97, "refractive_index_at_589_nm": 2.64, "refractive_index_at_589_nm_by_polarisation": {"along a": 2.67, "along b": 2.66, "along c": 2.6}, "birefringence_at_long_wavelengths": 0.036, "birefringence_at_589_nm": 0.064, "abbe_number": null, "onset_of_direct_absorption_at_1_per_μm_eV": 2.56, "onset_above_band_gap_eV": 0.57, "onset_of_direct_absorption_at_10_per_μm_eV": 3.08, "direct_absorption_at_589_nm_per_μm": 0, "efficiency_of_an_ideal_solar_cell_0.5_μm_thick_by_direct_absorption_percent": 9.6}, "ground_state": {"method": "r²SCAN+rVV10", "program": "dft", "energy_above_hull_meV_per_atom": 82, "magnetic_order": "none"}, "notes_on_the_results": {"notes": ["Every transition is moved up by 0.41 eV, which makes the least direct gap 2.18 eV, as in HSE06. The band gap in HSE06 is 1.98 eV, and without phonons nothing is absorbed between the two.", "The transition across r²SCAN+rVV10's least direct gap, at the zone-boundary point k = (0, 1, 0), is weak: its Kane energy 2|p|²/m is 0.01 eV, as a mean over polarisations (0.00 along a, 0.00 along b and 0.04 along c). The first transition at that point whose mean Kane energy is 1 eV or more lies 0.81 eV higher.", "Direct absorption that is under 1 per μm, but can still matter in a thick piece, begins at the least direct gap of 2.18 eV.", "Some polarisation reaches 1 per μm at 2.52 eV, and at 2.87 eV all of them do, a spread of 0.34 eV. By axis, it is first reached at 2.65 eV along a, 2.52 eV along b and 2.87 eV along c.", "Up to 9 eV, the mean ε₂, smoothed by 0.1 eV, has peaks of 8.3 at 4.9 eV and 8.3 at 6.6 eV.", "The mean index rises by 0.2172 from 656 to 486 nm, for an Abbe number of 7.6, which doesn't count, since the crystal absorbs at or near those wavelengths.", "Sunlight (AM1.5G) offers 15.0 mA/cm² above the band gap of 1.98 eV, of which a film 500 nm thick on a mirror, with no reflection at its front, absorbs 6.3 by direct transitions. With only the radiative loss of a perfect absorber with that gap, a film's efficiency would be 9.6%.", "Spin–orbit coupling, which is left out, narrows the band gap by 0.06 eV, and may move the onsets by as much.", "The remaining notes are on the crystal's structure and ground state.", "The crystal lies 82 meV per atom above another structure of this formula, one from the Materials Project in space group I-42d."]}, "run_times": {"this_property": ["HSE06 single point with band energies (14 atoms, 24 k-points, bands at 3 k-points): 30 s on 16 vCPUs (AMD EPYC).", "r²SCAN+rVV10 single point with independent-particle optics (14 atoms, 48 k-points, 24-point k-mesh for the optics, 230 bands, k·p interpolation between the k-points): 3.7 min on 4 vCPUs (AMD EPYC).", "r²SCAN+rVV10 single point with independent-particle optics (14 atoms, 48 k-points, 1 k-point for the optics, 86 empty bands): 63 s on 4 vCPUs (AMD EPYC).", "Together these used 27 vCPU-minutes."]}}